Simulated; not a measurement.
{"material": "amorphous La₀.₉Hf₀.₁O₁.₁₃N₀.₂₈ on 4H-SiC", "family": "amorphous insulators on GaN and silicon carbide", "design": {"channel": "4H-SiC", "host": "La", "guest": "Hf", "share": 0.1, "nitrogen": 0.2}, "what": "one periodic stack of amorphous La₀.₉Hf₀.₁O₁.₁₃N₀.₂₈ and 4H-SiC(0001), with two interfaces", "formula": "Hf4La33C120H24N13O50Si120", "method": "Quenched from the melt with the learned potential PET-MAD, and partly relaxed in r²SCAN with the channel's inner planes held. The barriers use this stack's line-up, HSE06 edges for the channel, and dielectric-dependent PBE0 edges for the vibrating glass. The channel is two mirrored halves, whose backs are capped with hydrogen and face each other across a gap.", "check_against_measurements": {"summary": "Barriers for holes were compared with 18 photoemission values from three groups, mostly of simple oxides on GaN. A change of insulator within one group's values was 0.63 eV off, against 1.03 eV for predicting no change, but among the metal oxides alone it was hardly better than predicting no change. Barriers for electrons failed the same check (1.6 eV off, no better than no change), and oxynitrides, the interface's own dipole and the other properties are unchecked.", "properties": {"barrier for holes": {"bar": "missed, with an error in a change of 0.63 eV, where 0.5 was allowed and predicting no change gives 1.03", "least_change_taken_as_resolved": "0.65 eV"}}, "failed": {"barrier for electrons": "an error in a change of 1.63 eV, against a bar of 0.50 and 1.60 for predicting no change"}}, "known_limit": "Against 12 measured cases on GaN and SiC, ten of this method's conduction edges were within about 0.8 eV, as often high as low. MgO's was about 3 eV too low, and that of an oxide of Al and Ti 1.5 eV too high. So a change in the barrier for electrons between insulators was no better than predicting none.", "caveats": ["By our own rule, a cell is partly crystallised if its cations' strongest Bragg peak is over half a perfect crystal's. Glassy ones have 0.15 to 0.4 of it, and some lie between.", "The hybrid's gaps of these glasses can miss those of real films by about 2 eV either way. Silica's is 9.9 eV against a measured 8.9 (Afanas'ev and Stesmans, 2000), and MgO's barriers on GaN are 2.3 eV for holes and 0.1 for electrons, against a measured 1.2 and 2.8 (Supardan and colleagues, 2019)."], "quench_ps": 13.8, "partly_crystallised": false, "strongest_bragg_peak_of_the_cations": 0.277, "barriers_ev": {"electrons": 0.73, "holes": -0.278}, "r2scan_gap_at_one_k_point_ev": 0.71, "largest_force_left_ev_angstrom": 0.271, "structure_from_learned_potential": {"lattice_angstrom": [[9.228, 5.328, 0.0], [-9.228, 5.328, 0.0], [0.0, 0.0, 48.695]], "sites_fractional": [["Si", 0.0018, 0.502, 0.5627], ["Si", 0.1712, 0.8338, 0.5609], ["Si", 0.9992, 0.0001, 0.5653], ["Si", 0.1736, 0.3382, 0.565], ["Si", 0.3354, 0.6689, 0.5629], ["Si", 0.333, 0.1648, 0.5621], ["Si", 0.5021, 0.4978, 0.5626], ["Si", 0.6627, 0.8332, 0.5643], ["Si", 0.5008, 0.0029, 0.564], ["Si", 0.6651, 0.3334, 0.5624], ["Si", 0.8357, 0.6674, 0.5609], ["Si", 0.8364, 0.1667, 0.568], ["C", 0.1683, 0.666, 0.5492], ["C", 0.3358, 0.0012, 0.5489], ["C", 0.1659, 0.1675, 0.5509], ["C", 0.337, 0.5025, 0.5502], ["C", 0.5001, 0.8355, 0.5502], ["C", 0.4991, 0.3319, 0.5492], ["C", 0.6667, 0.668, 0.5502], ["C", 0.8323, 0.9994, 0.5519], ["C", 0.6704, 0.1678, 0.5512], ["C", 0.8336, 0.4996, 0.5494], ["C", 0.0032, 0.8362, 0.5498], ["C", 0.0025, 0.3332, 0.5518], ["Si", 0.1671, 0.6662, 0.5108], ["Si", 0.3342, 0.0005, 0.5107], ["Si", 0.1658, 0.1668, 0.5118], ["Si", 0.3335, 0.5002, 0.5114], ["Si", 0.5003, 0.834, 0.5114], ["Si", 0.4995, 0.3328, 0.5108], ["Si", 0.6668, 0.6672, 0.5112], ["Si", 0.8331, 0.0005, 0.5124], ["Si", 0.6679, 0.1666, 0.512], ["Si", 0.8334, 0.4997, 0.5109], ["Si", 0.0001, 0.834, 0.511], ["Si", 0.0, 0.3324, 0.5123], ["C", 0.1667, 0.5, 0.4982], ["C", 0.3333, 0.8333, 0.4982], ["C", 0.1667, 1.0, 0.4982], ["C", 0.3333, 0.3333, 0.4982], ["C", 0.5, 0.6667, 0.4982], ["C", 0.5, 0.1667, 0.4982], ["C", 0.6667, 0.5, 0.4982], ["C", 0.8333, 0.8333, 0.4982], ["C", 0.6667, 1.0, 0.4982], ["C", 0.8333, 0.3333, 0.4982], ["C", 0.0, 0.6667, 0.4982], ["C", 0.0, 0.1667, 0.4982], ["Si", 0.1667, 0.5, 0.4594], ["Si", 0.3333, 0.8333, 0.4594], ["Si", 0.1667, 1.0, 0.4594], ["Si", 0.3333, 0.3333, 0.4594], ["Si", 0.5, 0.6667, 0.4594], ["Si", 0.5, 0.1667, 0.4594], ["Si", 0.6667, 0.5, 0.4594], ["Si", 0.8333, 0.8333, 0.4594], ["Si", 0.6667, 1.0, 0.4594], ["Si", 0.8333, 0.3333, 0.4594], ["Si", 0.0, 0.6667, 0.4594], ["Si", 0.0, 0.1667, 0.4594], ["C", 0.1667, 0.6667, 0.4464], ["C", 0.3333, 0.0, 0.4464], ["C", 0.1667, 0.1667, 0.4464], ["C", 0.3333, 0.5, 0.4464], ["C", 0.5, 0.8333, 0.4464], ["C", 0.5, 0.3333, 0.4464], ["C", 0.6667, 0.6667, 0.4464], ["C", 0.8333, 0.0, 0.4464], ["C", 0.6667, 0.1667, 0.4464], ["C", 0.8333, 0.5, 0.4464], ["C", 0.0, 0.8333, 0.4464], ["C", 0.0, 0.3333, 0.4464], ["Si", 0.1667, 0.6667, 0.4076], ["Si", 0.3333, 0.0, 0.4076], ["Si", 0.1667, 0.1667, 0.4076], ["Si", 0.3333, 0.5, 0.4076], ["Si", 0.5, 0.8333, 0.4076], ["Si", 0.5, 0.3333, 0.4076], ["Si", 0.6667, 0.6667, 0.4076], ["Si", 0.8333, 0.0, 0.4076], ["Si", 0.6667, 0.1667, 0.4076], ["Si", 0.8333, 0.5, 0.4076], ["Si", 0.0, 0.8333, 0.4076], ["Si", 0.0, 0.3333, 0.4076], ["C", 1.0, 0.5, 0.3948], ["C", 0.1667, 0.8333, 0.3948], ["C", 0.0, 0.0, 0.3948], ["C", 0.1667, 0.3333, 0.3948], ["C", 0.3333, 0.6667, 0.3948], ["C", 0.3333, 0.1667, 0.3948], ["C", 0.5, 0.5, 0.3948], ["C", 0.6667, 0.8333, 0.3948], ["C", 0.5, 1.0, 0.3948], ["C", 0.6667, 0.3333, 0.3948], ["C", 0.8333, 0.6667, 0.3948], ["C", 0.8333, 0.1667, 0.3948], ["Si", 1.0, 0.5, 0.3559], ["Si", 0.1667, 0.8333, 0.3559], ["Si", 0.0, 0.0, 0.3559], ["Si", 0.1667, 0.3333, 0.3559], ["Si", 0.3333, 0.6667, 0.3559], ["Si", 0.3333, 0.1667, 0.3559], ["Si", 0.5, 0.5, 0.3559], ["Si", 0.6667, 0.8333, 0.3559], ["Si", 0.5, 1.0, 0.3559], ["Si", 0.6667, 0.3333, 0.3559], ["Si", 0.8333, 0.6667, 0.3559], ["Si", 0.8333, 0.1667, 0.3559], ["C", 0.1667, 0.6667, 0.343], ["C", 0.3333, 0.0, 0.343], ["C", 0.1667, 0.1667, 0.343], ["C", 0.3333, 0.5, 0.343], ["C", 0.5, 0.8333, 0.343], ["C", 0.5, 0.3333, 0.343], ["C", 0.6667, 0.6667, 0.343], ["C", 0.8333, 0.0, 0.343], ["C", 0.6667, 0.1667, 0.343], ["C", 0.8333, 0.5, 0.343], ["C", 0.0, 0.8333, 0.343], ["C", 0.0, 0.3333, 0.343], ["H", 0.1667, 0.6667, 0.321], ["H", 0.3333, 0.0, 0.321], ["H", 0.1667, 0.1667, 0.321], ["H", 0.3333, 0.5, 0.321], ["H", 0.5, 0.8333, 0.321], ["H", 0.5, 0.3333, 0.321], ["H", 0.6667, 0.6667, 0.321], ["H", 0.8333, 0.0, 0.321], ["H", 0.6667, 0.1667, 0.321], ["H", 0.8333, 0.5, 0.321], ["H", 0.0, 0.8333, 0.321], ["H", 0.0, 0.3333, 0.321], ["Si", 0.9982, 0.4997, 0.9994], ["Si", 0.1696, 0.8304, 0.0001], ["Si", 0.0036, 0.0024, 0.9983], ["Si", 0.1678, 0.3355, 0.9984], ["Si", 0.3312, 0.6641, 0.0042], ["Si", 0.334, 0.1688, 0.997], ["Si", 0.501, 0.5057, 0.0003], ["Si", 0.6721, 0.8357, 0.9995], ["Si", 0.4967, 0.9994, 0.0002], ["Si", 0.6637, 0.3316, 0.9988], ["Si", 0.8342, 0.667, 0.0027], ["Si", 0.8337, 0.167, 0.9971], ["C", 0.1642, 0.6638, 0.014], ["C", 0.3324, 0.0006, 0.0129], ["C", 0.1681, 0.1688, 0.012], ["C", 0.3327, 0.4985, 0.0141], ["C", 0.5022, 0.8338, 0.0129], ["C", 0.5004, 0.3363, 0.0121], ["C", 0.6686, 0.6694, 0.0136], ["C", 0.836, 0.0024, 0.0121], ["C", 0.6663, 0.1661, 0.0123], ["C", 0.8313, 0.498, 0.0129], ["C", 0.0027, 0.8343, 0.0126], ["C", 0.9993, 0.3333, 0.0119], ["Si", 0.1662, 0.6659, 0.0523], ["Si", 0.3332, 0.0008, 0.0514], ["Si", 0.167, 0.1672, 0.0508], ["Si", 0.3327, 0.499, 0.0523], ["Si", 0.5004, 0.8335, 0.0519], ["Si", 0.4997, 0.3333, 0.051], ["Si", 0.6673, 0.6672, 0.0521], ["Si", 0.8342, 0.0012, 0.051], ["Si", 0.6668, 0.1667, 0.0511], ["Si", 0.8326, 0.4993, 0.0518], ["Si", 0.0005, 0.8339, 0.0516], ["Si", 0.9996, 0.3327, 0.0509], ["C", 0.1667, 0.5, 0.0645], ["C", 0.3333, 0.8333, 0.0645], ["C", 0.1667, 1.0, 0.0645], ["C", 0.3333, 0.3333, 0.0645], ["C", 0.5, 0.6667, 0.0645], ["C", 0.5, 0.1667, 0.0645], ["C", 0.6667, 0.5, 0.0645], ["C", 0.8333, 0.8333, 0.0645], ["C", 0.6667, 1.0, 0.0645], ["C", 0.8333, 0.3333, 0.0645], ["C", 0.0, 0.6667, 0.0645], ["C", 0.0, 0.1667, 0.0645], ["Si", 0.1667, 0.5, 0.1034], ["Si", 0.3333, 0.8333, 0.1034], ["Si", 0.1667, 1.0, 0.1034], ["Si", 0.3333, 0.3333, 0.1034], ["Si", 0.5, 0.6667, 0.1034], ["Si", 0.5, 0.1667, 0.1034], ["Si", 0.6667, 0.5, 0.1034], ["Si", 0.8333, 0.8333, 0.1034], ["Si", 0.6667, 1.0, 0.1034], ["Si", 0.8333, 0.3333, 0.1034], ["Si", 0.0, 0.6667, 0.1034], ["Si", 0.0, 0.1667, 0.1034], ["C", 0.1667, 0.6667, 0.1164], ["C", 0.3333, 0.0, 0.1164], ["C", 0.1667, 0.1667, 0.1164], ["C", 0.3333, 0.5, 0.1164], ["C", 0.5, 0.8333, 0.1164], ["C", 0.5, 0.3333, 0.1164], ["C", 0.6667, 0.6667, 0.1164], ["C", 0.8333, 0.0, 0.1164], ["C", 0.6667, 0.1667, 0.1164], ["C", 0.8333, 0.5, 0.1164], ["C", 0.0, 0.8333, 0.1164], ["C", 0.0, 0.3333, 0.1164], ["Si", 0.1667, 0.6667, 0.1551], ["Si", 0.3333, 0.0, 0.1551], ["Si", 0.1667, 0.1667, 0.1551], ["Si", 0.3333, 0.5, 0.1551], ["Si", 0.5, 0.8333, 0.1551], ["Si", 0.5, 0.3333, 0.1551], ["Si", 0.6667, 0.6667, 0.1551], ["Si", 0.8333, 0.0, 0.1551], ["Si", 0.6667, 0.1667, 0.1551], ["Si", 0.8333, 0.5, 0.1551], ["Si", 0.0, 0.8333, 0.1551], ["Si", 0.0, 0.3333, 0.1551], ["C", 1.0, 0.5, 0.1679], ["C", 0.1667, 0.8333, 0.1679], ["C", 0.0, 0.0, 0.1679], ["C", 0.1667, 0.3333, 0.1679], ["C", 0.3333, 0.6667, 0.1679], ["C", 0.3333, 0.1667, 0.1679], ["C", 0.5, 0.5, 0.1679], ["C", 0.6667, 0.8333, 0.1679], ["C", 0.5, 1.0, 0.1679], ["C", 0.6667, 0.3333, 0.1679], ["C", 0.8333, 0.6667, 0.1679], ["C", 0.8333, 0.1667, 0.1679], ["Si", 1.0, 0.5, 0.2068], ["Si", 0.1667, 0.8333, 0.2068], ["Si", 0.0, 0.0, 0.2068], ["Si", 0.1667, 0.3333, 0.2068], ["Si", 0.3333, 0.6667, 0.2068], ["Si", 0.3333, 0.1667, 0.2068], ["Si", 0.5, 0.5, 0.2068], ["Si", 0.6667, 0.8333, 0.2068], ["Si", 0.5, 1.0, 0.2068], ["Si", 0.6667, 0.3333, 0.2068], ["Si", 0.8333, 0.6667, 0.2068], ["Si", 0.8333, 0.1667, 0.2068], ["C", 0.1667, 0.6667, 0.2198], ["C", 0.3333, 0.0, 0.2198], ["C", 0.1667, 0.1667, 0.2198], ["C", 0.3333, 0.5, 0.2198], ["C", 0.5, 0.8333, 0.2198], ["C", 0.5, 0.3333, 0.2198], ["C", 0.6667, 0.6667, 0.2198], ["C", 0.8333, 0.0, 0.2198], ["C", 0.6667, 0.1667, 0.2198], ["C", 0.8333, 0.5, 0.2198], ["C", 0.0, 0.8333, 0.2198], ["C", 0.0, 0.3333, 0.2198], ["H", 0.1667, 0.6667, 0.2417], ["H", 0.3333, 0.0, 0.2417], ["H", 0.1667, 0.1667, 0.2417], ["H", 0.3333, 0.5, 0.2417], ["H", 0.5, 0.8333, 0.2417], ["H", 0.5, 0.3333, 0.2417], ["H", 0.6667, 0.6667, 0.2417], ["H", 0.8333, 0.0, 0.2417], ["H", 0.6667, 0.1667, 0.2417], ["H", 0.8333, 0.5, 0.2417], ["H", 0.0, 0.8333, 0.2417], ["H", 0.0, 0.3333, 0.2417], ["La", 0.5365, 0.7314, 0.8034], ["N", 0.0004, 0.992, 0.6008], ["O", 0.4117, 0.0172, 0.7176], ["La", 0.9946, 0.7944, 0.8748], ["O", 0.6133, 0.7087, 0.7389], ["O", 0.2582, 0.933, 0.8889], ["La", 0.2435, 0.3501, 0.8153], ["La", 0.5876, 0.9722, 0.6358], ["O", 0.0851, 0.0059, 0.8437], ["La", 0.0576, 0.2097, 0.6347], ["N", 0.3528, 0.3451, 0.862], ["O", 0.4536, 0.7045, 0.8477], ["O", 0.499, 0.5346, 0.9678], ["O", 0.1741, 0.8111, 0.9674], ["O", 0.8779, 0.4832, 0.7135], ["O", 0.9335, 0.9853, 0.7511], ["O", 0.9798, 0.5072, 0.6594], ["O", 0.7673, 0.2963, 0.913], ["O", 0.0005, 0.5147, 0.596], ["O", 0.7396, 0.8847, 0.6576], ["La", 0.3853, 0.3687, 0.9348], ["O", 0.6212, 0.1994, 0.6548], ["O", 0.6591, 0.3418, 0.5957], ["O", 0.6097, 0.9589, 0.9212], ["O", 0.3046, 0.5444, 0.7862], ["La", 0.4258, 0.4901, 0.7452], ["La", 0.1633, 0.6747, 0.6301], ["La", 0.9057, 0.0512, 0.8503], ["O", 0.7786, 0.5974, 0.8548], ["La", 0.0263, 0.3811, 0.9314], ["La", 0.0647, 0.9806, 0.7901], ["La", 0.2523, 0.6973, 0.8726], ["O", 0.4904, 0.9873, 0.9668], ["O", 0.0021, 0.1606, 0.8036], ["Hf", 0.7981, 0.6422, 0.8129], ["N", 0.0957, 0.4126, 0.8496], ["Hf", 0.194, 0.3653, 0.8804], ["N", 0.246, 0.1233, 0.6516], ["Hf", 0.6602, 0.1482, 0.9419], ["O", 0.6144, 0.5214, 0.9135], ["O", 0.298, 0.5801, 0.721], ["La", 0.5897, 0.2925, 0.7962], ["O", 0.3357, 0.6714, 0.5967], ["La", 0.1892, 0.9667, 0.9357], ["N", 0.0382, 0.1882, 0.9015], ["La", 0.8104, 0.6556, 0.7437], ["La", 0.2289, 0.9499, 0.6838], ["O", 0.8003, 0.8403, 0.8155], ["N", 0.8312, 0.1676, 0.962], ["O", 0.9578, 0.8075, 0.7059], ["O", 0.3304, 0.1528, 0.5955], ["La", 0.8004, 0.0853, 0.7694], ["La", 0.7971, 0.7643, 0.6236], ["La", 0.0873, 0.4468, 0.6949], ["La", 0.8519, 0.6098, 0.677], ["O", 0.5859, 0.4122, 0.7344], ["O", 0.4975, 0.0049, 0.5972], ["Hf", 0.1608, 0.9791, 0.6187], ["La", 0.3474, 0.123, 0.8535], ["O", 0.665, 0.3264, 0.9653], ["N", 0.3359, 0.1716, 0.9627], ["O", 0.721, 0.2493, 0.7629], ["O", 0.9457, 0.8099, 0.9215], ["O", 0.59, 0.2213, 0.8408], ["O", 0.7089, 0.0408, 0.7223], ["La", 0.6503, 0.2453, 0.7182], ["O", 0.007, 0.9962, 0.9654], ["N", 0.8448, 0.1697, 0.6033], ["O", 0.2143, 0.4608, 0.6531], ["N", 0.9606, 0.7201, 0.7832], ["O", 0.7983, 0.8627, 0.8796], ["O", 0.5564, 0.9109, 0.7748], ["La", 0.4844, 0.2882, 0.6323], ["N", 0.9937, 0.5801, 0.8965], ["La", 0.8494, 0.9683, 0.9271], ["O", 0.9925, 0.5099, 0.9665], ["La", 0.8293, 0.5604, 0.9338], ["O", 0.3198, 0.176, 0.8032], ["La", 0.0751, 0.5853, 0.8007], ["O", 0.5087, 0.4919, 0.596], ["O", 0.6464, 0.8205, 0.5982], ["O", 0.1971, 0.3536, 0.5985], ["La", 0.8668, 0.9781, 0.7014], ["La", 0.4744, 0.8429, 0.7296], ["O", 0.8416, 0.464, 0.8149], ["La", 0.8369, 0.4023, 0.864], ["N", 0.0355, 0.8031, 0.6455], ["La", 0.5787, 0.6082, 0.8734], ["O", 0.6689, 0.8295, 0.9663], ["O", 0.1823, 0.8357, 0.5942], ["O", 0.6322, 0.5373, 0.6496], ["N", 0.2999, 0.5422, 0.9085], ["O", 0.1336, 0.7279, 0.836], ["La", 0.4519, 0.7528, 0.944], ["O", 0.9913, 0.2084, 0.6835], ["La", 0.8238, 0.3452, 0.6255], ["La", 0.4152, 0.5686, 0.6282], ["O", 0.3524, 0.842, 0.6595], ["O", 0.1812, 0.3572, 0.9655], ["N", 0.6038, 0.535, 0.7951]]}, "structure_after_r2scan": {"lattice_angstrom": [[9.228, 5.328, 0.0], [-9.228, 5.328, 0.0], [0.0, 0.0, 48.695]], "sites_fractional": [["Si", 0.0034, 0.5016, 0.5626], ["Si", 0.1736, 0.8321, 0.5608], ["Si", 0.998, 0.0007, 0.5648], ["Si", 0.1731, 0.3371, 0.5647], ["Si", 0.3367, 0.668, 0.5634], ["Si", 0.3311, 0.163, 0.5617], ["Si", 0.5001, 0.4963, 0.5631], ["Si", 0.6636, 0.8369, 0.5637], ["Si", 0.5004, 0.0028, 0.5635], ["Si", 0.6635, 0.3315, 0.5624], ["Si", 0.8355, 0.666, 0.5544], ["Si", 0.8369, 0.1666, 0.5672], ["C", 0.1693, 0.6649, 0.5492], ["C", 0.335, 0.0002, 0.5486], ["C", 0.165, 0.1664, 0.5504], ["C", 0.3373, 0.5021, 0.5501], ["C", 0.4997, 0.8351, 0.55], ["C", 0.4984, 0.3314, 0.5494], ["C", 0.6672, 0.668, 0.5506], ["C", 0.8326, 0.9997, 0.5511], ["C", 0.6701, 0.1678, 0.5509], ["C", 0.8335, 0.4978, 0.5492], ["C", 0.0034, 0.8347, 0.55], ["C", 0.0027, 0.3335, 0.5515], ["Si", 0.168, 0.6658, 0.5109], ["Si", 0.3344, 0.0002, 0.5107], ["Si", 0.1655, 0.1669, 0.5117], ["Si", 0.3333, 0.4998, 0.5116], ["Si", 0.5001, 0.8343, 0.5115], ["Si", 0.4987, 0.3321, 0.511], ["Si", 0.6661, 0.6672, 0.5105], ["Si", 0.8332, 0.0012, 0.5121], ["Si", 0.6674, 0.1663, 0.512], ["Si", 0.8333, 0.4987, 0.5101], ["Si", 0.001, 0.8344, 0.5103], ["Si", 0.0006, 0.3327, 0.5123], ["C", 0.1667, 0.5, 0.4982], ["C", 0.3333, 0.8333, 0.4982], ["C", 0.1667, 1.0, 0.4982], ["C", 0.3333, 0.3333, 0.4982], ["C", 0.5, 0.6667, 0.4982], ["C", 0.5, 0.1667, 0.4982], ["C", 0.6667, 0.5, 0.4982], ["C", 0.8333, 0.8333, 0.4982], ["C", 0.6667, 1.0, 0.4982], ["C", 0.8333, 0.3333, 0.4982], ["C", 0.0, 0.6667, 0.4982], ["C", 0.0, 0.1667, 0.4982], ["Si", 0.1667, 0.5, 0.4594], ["Si", 0.3333, 0.8333, 0.4594], ["Si", 0.1667, 1.0, 0.4594], ["Si", 0.3333, 0.3333, 0.4594], ["Si", 0.5, 0.6667, 0.4594], ["Si", 0.5, 0.1667, 0.4594], ["Si", 0.6667, 0.5, 0.4594], ["Si", 0.8333, 0.8333, 0.4594], ["Si", 0.6667, 1.0, 0.4594], ["Si", 0.8333, 0.3333, 0.4594], ["Si", 0.0, 0.6667, 0.4594], ["Si", 0.0, 0.1667, 0.4594], ["C", 0.1667, 0.6667, 0.4464], ["C", 0.3333, 0.0, 0.4464], ["C", 0.1667, 0.1667, 0.4464], ["C", 0.3333, 0.5, 0.4464], ["C", 0.5, 0.8333, 0.4464], ["C", 0.5, 0.3333, 0.4464], ["C", 0.6667, 0.6667, 0.4464], ["C", 0.8333, 0.0, 0.4464], ["C", 0.6667, 0.1667, 0.4464], ["C", 0.8333, 0.5, 0.4464], ["C", 0.0, 0.8333, 0.4464], ["C", 0.0, 0.3333, 0.4464], ["Si", 0.1667, 0.6667, 0.4076], ["Si", 0.3333, 0.0, 0.4076], ["Si", 0.1667, 0.1667, 0.4076], ["Si", 0.3333, 0.5, 0.4076], ["Si", 0.5, 0.8333, 0.4076], ["Si", 0.5, 0.3333, 0.4076], ["Si", 0.6667, 0.6667, 0.4076], ["Si", 0.8333, 0.0, 0.4076], ["Si", 0.6667, 0.1667, 0.4076], ["Si", 0.8333, 0.5, 0.4076], ["Si", 0.0, 0.8333, 0.4076], ["Si", 0.0, 0.3333, 0.4076], ["C", 1.0, 0.5, 0.3948], ["C", 0.1667, 0.8333, 0.3948], ["C", 0.0, 0.0, 0.3948], ["C", 0.1667, 0.3333, 0.3948], ["C", 0.3333, 0.6667, 0.3948], ["C", 0.3333, 0.1667, 0.3948], ["C", 0.5, 0.5, 0.3948], ["C", 0.6667, 0.8333, 0.3948], ["C", 0.5, 1.0, 0.3948], ["C", 0.6667, 0.3333, 0.3948], ["C", 0.8333, 0.6667, 0.3948], ["C", 0.8333, 0.1667, 0.3948], ["Si", 1.0, 0.5, 0.3559], ["Si", 0.1667, 0.8333, 0.3559], ["Si", 0.0, 0.0, 0.3559], ["Si", 0.1667, 0.3333, 0.3559], ["Si", 0.3333, 0.6667, 0.3559], ["Si", 0.3333, 0.1667, 0.3559], ["Si", 0.5, 0.5, 0.3559], ["Si", 0.6667, 0.8333, 0.3559], ["Si", 0.5, 1.0, 0.3559], ["Si", 0.6667, 0.3333, 0.3559], ["Si", 0.8333, 0.6667, 0.3559], ["Si", 0.8333, 0.1667, 0.3559], ["C", 0.1667, 0.6667, 0.343], ["C", 0.3333, 0.0, 0.343], ["C", 0.1667, 0.1667, 0.343], ["C", 0.3333, 0.5, 0.343], ["C", 0.5, 0.8333, 0.343], ["C", 0.5, 0.3333, 0.343], ["C", 0.6667, 0.6667, 0.343], ["C", 0.8333, 0.0, 0.343], ["C", 0.6667, 0.1667, 0.343], ["C", 0.8333, 0.5, 0.343], ["C", 0.0, 0.8333, 0.343], ["C", 0.0, 0.3333, 0.343], ["H", 0.1667, 0.6667, 0.321], ["H", 0.3333, 0.0, 0.321], ["H", 0.1667, 0.1667, 0.321], ["H", 0.3333, 0.5, 0.321], ["H", 0.5, 0.8333, 0.321], ["H", 0.5, 0.3333, 0.321], ["H", 0.6667, 0.6667, 0.321], ["H", 0.8333, 0.0, 0.321], ["H", 0.6667, 0.1667, 0.321], ["H", 0.8333, 0.5, 0.321], ["H", 0.0, 0.8333, 0.321], ["H", 0.0, 0.3333, 0.321], ["Si", 0.9965, 0.4991, 0.999], ["Si", 0.1711, 0.8326, 0.9993], ["Si", 0.0007, 0.0028, 0.9985], ["Si", 0.1648, 0.3362, 0.9989], ["Si", 0.3301, 0.6629, 0.009], ["Si", 0.3318, 0.1686, 0.9964], ["Si", 0.4992, 0.5039, 0.9998], ["Si", 0.6718, 0.8361, 0.9989], ["Si", 0.4944, 0.0005, 0.0003], ["Si", 0.6604, 0.3302, 0.9987], ["Si", 0.8341, 0.668, 0.0073], ["Si", 0.8317, 0.1666, 0.9968], ["C", 0.1633, 0.6641, 0.0136], ["C", 0.3309, 0.0011, 0.0129], ["C", 0.166, 0.1691, 0.0118], ["C", 0.3322, 0.498, 0.0144], ["C", 0.5001, 0.8326, 0.0124], ["C", 0.4986, 0.3358, 0.0119], ["C", 0.6673, 0.6691, 0.0133], ["C", 0.8337, 0.0018, 0.0121], ["C", 0.6648, 0.1659, 0.0122], ["C", 0.8299, 0.4978, 0.0127], ["C", 0.0032, 0.8347, 0.0125], ["C", 0.9969, 0.3334, 0.0119], ["Si", 0.1656, 0.6658, 0.0526], ["Si", 0.3331, 0.0014, 0.0512], ["Si", 0.1663, 0.1672, 0.0505], ["Si", 0.3325, 0.498, 0.0528], ["Si", 0.5008, 0.8341, 0.0523], ["Si", 0.4992, 0.3328, 0.0507], ["Si", 0.6669, 0.667, 0.0524], ["Si", 0.8341, 0.0014, 0.0508], ["Si", 0.6661, 0.1667, 0.0509], ["Si", 0.8319, 0.4983, 0.0521], ["Si", 0.0014, 0.8348, 0.052], ["Si", 0.9988, 0.3321, 0.0508], ["C", 0.1667, 0.5, 0.0645], ["C", 0.3333, 0.8333, 0.0645], ["C", 0.1667, 1.0, 0.0645], ["C", 0.3333, 0.3333, 0.0645], ["C", 0.5, 0.6667, 0.0645], ["C", 0.5, 0.1667, 0.0645], ["C", 0.6667, 0.5, 0.0645], ["C", 0.8333, 0.8333, 0.0645], ["C", 0.6667, 1.0, 0.0645], ["C", 0.8333, 0.3333, 0.0645], ["C", 0.0, 0.6667, 0.0645], ["C", 0.0, 0.1667, 0.0645], ["Si", 0.1667, 0.5, 0.1034], ["Si", 0.3333, 0.8333, 0.1034], ["Si", 0.1667, 1.0, 0.1034], ["Si", 0.3333, 0.3333, 0.1034], ["Si", 0.5, 0.6667, 0.1034], ["Si", 0.5, 0.1667, 0.1034], ["Si", 0.6667, 0.5, 0.1034], ["Si", 0.8333, 0.8333, 0.1034], ["Si", 0.6667, 1.0, 0.1034], ["Si", 0.8333, 0.3333, 0.1034], ["Si", 0.0, 0.6667, 0.1034], ["Si", 0.0, 0.1667, 0.1034], ["C", 0.1667, 0.6667, 0.1164], ["C", 0.3333, 0.0, 0.1164], ["C", 0.1667, 0.1667, 0.1164], ["C", 0.3333, 0.5, 0.1164], ["C", 0.5, 0.8333, 0.1164], ["C", 0.5, 0.3333, 0.1164], ["C", 0.6667, 0.6667, 0.1164], ["C", 0.8333, 0.0, 0.1164], ["C", 0.6667, 0.1667, 0.1164], ["C", 0.8333, 0.5, 0.1164], ["C", 0.0, 0.8333, 0.1164], ["C", 0.0, 0.3333, 0.1164], ["Si", 0.1667, 0.6667, 0.1551], ["Si", 0.3333, 0.0, 0.1551], ["Si", 0.1667, 0.1667, 0.1551], ["Si", 0.3333, 0.5, 0.1551], ["Si", 0.5, 0.8333, 0.1551], ["Si", 0.5, 0.3333, 0.1551], ["Si", 0.6667, 0.6667, 0.1551], ["Si", 0.8333, 0.0, 0.1551], ["Si", 0.6667, 0.1667, 0.1551], ["Si", 0.8333, 0.5, 0.1551], ["Si", 0.0, 0.8333, 0.1551], ["Si", 0.0, 0.3333, 0.1551], ["C", 1.0, 0.5, 0.1679], ["C", 0.1667, 0.8333, 0.1679], ["C", 0.0, 0.0, 0.1679], ["C", 0.1667, 0.3333, 0.1679], ["C", 0.3333, 0.6667, 0.1679], ["C", 0.3333, 0.1667, 0.1679], ["C", 0.5, 0.5, 0.1679], ["C", 0.6667, 0.8333, 0.1679], ["C", 0.5, 1.0, 0.1679], ["C", 0.6667, 0.3333, 0.1679], ["C", 0.8333, 0.6667, 0.1679], ["C", 0.8333, 0.1667, 0.1679], ["Si", 1.0, 0.5, 0.2068], ["Si", 0.1667, 0.8333, 0.2068], ["Si", 0.0, 0.0, 0.2068], ["Si", 0.1667, 0.3333, 0.2068], ["Si", 0.3333, 0.6667, 0.2068], ["Si", 0.3333, 0.1667, 0.2068], ["Si", 0.5, 0.5, 0.2068], ["Si", 0.6667, 0.8333, 0.2068], ["Si", 0.5, 1.0, 0.2068], ["Si", 0.6667, 0.3333, 0.2068], ["Si", 0.8333, 0.6667, 0.2068], ["Si", 0.8333, 0.1667, 0.2068], ["C", 0.1667, 0.6667, 0.2198], ["C", 0.3333, 0.0, 0.2198], ["C", 0.1667, 0.1667, 0.2198], ["C", 0.3333, 0.5, 0.2198], ["C", 0.5, 0.8333, 0.2198], ["C", 0.5, 0.3333, 0.2198], ["C", 0.6667, 0.6667, 0.2198], ["C", 0.8333, 0.0, 0.2198], ["C", 0.6667, 0.1667, 0.2198], ["C", 0.8333, 0.5, 0.2198], ["C", 0.0, 0.8333, 0.2198], ["C", 0.0, 0.3333, 0.2198], ["H", 0.1667, 0.6667, 0.2417], ["H", 0.3333, 0.0, 0.2417], ["H", 0.1667, 0.1667, 0.2417], ["H", 0.3333, 0.5, 0.2417], ["H", 0.5, 0.8333, 0.2417], ["H", 0.5, 0.3333, 0.2417], ["H", 0.6667, 0.6667, 0.2417], ["H", 0.8333, 0.0, 0.2417], ["H", 0.6667, 0.1667, 0.2417], ["H", 0.8333, 0.5, 0.2417], ["H", 0.0, 0.8333, 0.2417], ["H", 0.0, 0.3333, 0.2417], ["La", 0.4806, 0.7191, 0.8047], ["N", 0.9948, 0.9827, 0.5999], ["O", 0.4018, 0.0114, 0.715], ["La", 0.9709, 0.7986, 0.8727], ["O", 0.6401, 0.6995, 0.7233], ["O", 0.2368, 0.9323, 0.8881], ["La", 0.2054, 0.3363, 0.8145], ["La", 0.5839, 0.9659, 0.6347], ["O", 0.0592, 0.0057, 0.8404], ["La", 0.0589, 0.2068, 0.6344], ["N", 0.3355, 0.3523, 0.8598], ["O", 0.4318, 0.7203, 0.8506], ["O", 0.4956, 0.5349, 0.9676], ["O", 0.1774, 0.8146, 0.9667], ["O", 0.8652, 0.4752, 0.7135], ["O", 0.9226, 0.9732, 0.7475], ["O", 0.9786, 0.5017, 0.6597], ["O", 0.7584, 0.2861, 0.9123], ["O", 0.9965, 0.5144, 0.5957], ["O", 0.7269, 0.8658, 0.6553], ["La", 0.368, 0.365, 0.9346], ["O", 0.6155, 0.1903, 0.6529], ["O", 0.6647, 0.347, 0.5955], ["O", 0.5966, 0.9557, 0.9209], ["O", 0.2475, 0.5398, 0.7908], ["La", 0.4511, 0.5145, 0.7447], ["La", 0.1636, 0.6692, 0.6305], ["La", 0.8722, 0.0507, 0.8451], ["O", 0.753, 0.6086, 0.8522], ["La", 0.0214, 0.3811, 0.9317], ["La", 0.0569, 0.9837, 0.7881], ["La", 0.2325, 0.7046, 0.8754], ["O", 0.4882, 0.9861, 0.9671], ["O", 0.976, 0.1481, 0.7984], ["Hf", 0.7625, 0.6491, 0.8109], ["N", 0.028, 0.3346, 0.852], ["Hf", 0.1751, 0.3511, 0.8814], ["N", 0.2389, 0.1177, 0.6505], ["Hf", 0.6541, 0.1495, 0.9423], ["O", 0.5993, 0.5125, 0.9117], ["O", 0.2924, 0.5674, 0.7189], ["La", 0.5682, 0.2938, 0.7934], ["O", 0.3387, 0.6693, 0.5972], ["La", 0.1755, 0.97, 0.9348], ["N", 0.0825, 0.1926, 0.9104], ["La", 0.8212, 0.6526, 0.7408], ["La", 0.215, 0.9453, 0.6838], ["O", 0.7538, 0.8428, 0.8117], ["N", 0.8271, 0.1678, 0.9615], ["O", 0.9701, 0.804, 0.7038], ["O", 0.3246, 0.148, 0.595], ["La", 0.761, 0.0362, 0.7675], ["La", 0.7897, 0.7602, 0.6226], ["La", 0.0771, 0.4301, 0.6952], ["La", 0.8454, 0.6013, 0.6754], ["O", 0.5728, 0.3912, 0.7403], ["O", 0.4955, 0.0069, 0.5966], ["Hf", 0.156, 0.9725, 0.6179], ["La", 0.3312, 0.1285, 0.8525], ["O", 0.6639, 0.3268, 0.9653], ["N", 0.3338, 0.1705, 0.9621], ["O", 0.6879, 0.208, 0.7646], ["O", 0.931, 0.8061, 0.921], ["O", 0.5667, 0.2157, 0.8396], ["O", 0.6962, 0.0299, 0.719], ["La", 0.6371, 0.2306, 0.7199], ["O", 0.9981, 0.9877, 0.9659], ["N", 0.8458, 0.1675, 0.6024], ["O", 0.2102, 0.4551, 0.6528], ["N", 0.9391, 0.7248, 0.7835], ["O", 0.7905, 0.8784, 0.8794], ["O", 0.5171, 0.8431, 0.7648], ["La", 0.481, 0.2809, 0.6317], ["N", 0.9717, 0.5731, 0.8952], ["La", 0.8481, 0.9738, 0.9264], ["O", 0.9883, 0.513, 0.9663], ["La", 0.8172, 0.5552, 0.9311], ["O", 0.3025, 0.1746, 0.8022], ["La", 0.0405, 0.5798, 0.7998], ["O", 0.5137, 0.4992, 0.5964], ["O", 0.6489, 0.8254, 0.5973], ["O", 0.1959, 0.35, 0.5979], ["La", 0.8533, 0.9598, 0.7003], ["La", 0.4578, 0.8269, 0.7176], ["O", 0.8005, 0.4638, 0.8125], ["La", 0.8142, 0.3963, 0.862], ["N", 0.0301, 0.7943, 0.6438], ["La", 0.553, 0.6106, 0.8737], ["O", 0.6655, 0.8294, 0.9658], ["O", 0.1837, 0.8323, 0.594], ["O", 0.624, 0.5267, 0.6491], ["N", 0.2879, 0.5426, 0.9075], ["O", 0.0993, 0.7035, 0.8381], ["La", 0.447, 0.7591, 0.9435], ["O", 0.9794, 0.1948, 0.6809], ["La", 0.8243, 0.3373, 0.6255], ["La", 0.4187, 0.5686, 0.6309], ["O", 0.3595, 0.8243, 0.6613], ["O", 0.1811, 0.3698, 0.9664], ["N", 0.5678, 0.5428, 0.7924]]}, "definitions": "The barrier for holes is the channel's valence edge less the insulator's, and that for electrons is the insulator's conduction edge less the channel's. By our own rule, the glass's valence edge passes over one filled level for every 20 anions, which in oxides usually puts it 0.2 to 0.7 eV under the highest, and with nitrogen can put it further. Its conduction edge passes over up to as many empty levels that are spread over fewer than ten atoms.", "run_times": ["r²SCAN and HSE06 on the channel's crystal (8 atoms): 8 s on 16 vCPUs (Intel Xeon).", "melt, quench and vibrations of the glass with PET-MAD, 6 runs (94 atoms): 772 to 1,903 s each on 4 vCPUs (AMD EPYC, Intel Xeon).", "r²SCAN relaxation of the glass in the DFT code, 6 runs (94 atoms): 177 to 720 s each on 16 vCPUs (AMD EPYC, Intel Xeon).", "levels of the glass in the DFT code, once with HSE06 and twice with dielectric-dependent PBE0, 6 runs (94 atoms): 353 to 561 s each on 16 vCPUs (AMD EPYC, Intel Xeon).", "melt and quench of the insulator on the channel with PET-MAD, 10 runs (268 atoms): 958 to 1,598 s each on 16 vCPUs (AMD EPYC, Intel Xeon).", "r²SCAN relaxation of the stack in the DFT code, 10 runs (364 atoms): 292 to 1,184 s each on 16 vCPUs (AMD EPYC, Intel Xeon)."]}